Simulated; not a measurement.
{"material": "amorphous Bi₇₀Al₃₀ oxide", "family": "optical oxide films and glasses", "design": {"base": "Bi", "second": "Al", "second_percent": 30, "third": null, "third_percent": 0, "fourth": null, "fourth_percent": 0}, "nominal_atomic_percent": {"Al": 12.0, "Bi": 28.0, "O": 60.0}, "method": "One cell of this glass, which learned potentials quenched from the melt and DFT then relaxed. One cell's values scatter about the glass's. Springs kept the hot anions from pairing. So fast a quench leaves more disorder than a real glass has, and the composition may really crystallise or unmix. VASP then calculated the cells in r²SCAN+rVV10 at one k-point, without spin. A cell counts as relaxed if no force is over 0.15 eV/Å. A learned potential proposes how the ions follow a strain or a field, and directions in which it slides are pinned. That can leave one cell's modulus a fifth too high. The moduli are Voigt's averages, an upper bound. Neighbours are counted within 1.32 times the cation's usual distance to its three nearest anions, and their means are over the cations. The mean bond length averages each kind of bond's median. The formation energy is from the elements' crystals and molecules, whose runs had their own cutoff and k-meshes, with no correction. The electrons' responses are plain r²SCAN's. The spectrum is of independent electrons on a finer mesh, with the empty bands raised by HSE06's shift. Tauc's line is fitted where α is 30,000 to 200,000 per cm, and no gap is given where it ends well below the cells' lowest transitions. The index is at 633 nm, from ε∞ in a finite field, with that spectrum's dispersion.", "check_against_measurements": {"summary": "Against measurements on dense films and bulk glasses of oxides and oxynitrides, this method's mean error, and its root-mean-square error in a change, were: density 1% low and 5% (45 cases); Young's modulus 18% low and 21% (29 cases); index 1% high and 3% (34 cases); dielectric constant κ 3% low and 37% (76 cases); Tauc gap 13% low and 23% (31 cases, and 1 with no value). Over amorphous materials of all sorts, they were 1% high and 2% for 50 bond lengths, and 1% high and 13% for 53 coordination numbers. No formation energy or thermal conductivity was compared.", "properties": {"density": {"bar": "met", "least_change_taken_as_resolved": "12%"}, "Young's modulus": {"bar": "missed, with an error in a change of 21% (23% among films), against a bar of 11% and 64% for predicting no change", "least_change_taken_as_resolved": "26%"}, "refractive index": {"bar": "missed, with an error in a change of 4.1% among films, against a bar of 3.5% and 19% for predicting no change", "least_change_taken_as_resolved": "7%"}, "dielectric constant κ": {"bar": "missed, with an error in a change of 37% (45% among films), against a bar of 15% and 90% for predicting no change", "least_change_taken_as_resolved": "57%"}, "Tauc gap": {"bar": "missed, with an error in a change of 23%, against a bar of 9% and 39% for predicting no change", "least_change_taken_as_resolved": "26%"}, "mean bond length": {"bar": "missed, with an error in a change of 2.7% among films, against a bar of 2% and 22% for predicting no change", "least_change_taken_as_resolved": "4%"}, "mean coordination number": {"bar": "missed, with an error in a change of 13% (15% among films), against a bar of 10% and 69% for predicting no change", "least_change_taken_as_resolved": "17%"}}}, "atoms_in_the_cell": {"Al": 12, "Bi": 28, "O": 60}, "density_g_per_cm3": 7.219, "youngs_modulus_gpa": 44.251, "mean_coordination": 4.65, "mean_bond_length_angstrom": 2.125, "formation_energy_ev_per_atom": -1.855, "bulk_modulus_gpa": 38.945, "shear_modulus_gpa": 16.882, "failures": [], "structure_from_the_learned_potential": {"cubic_cell_side_angstrom": 11.924, "positions_angstrom": {"Al": [[4.984, 5.283, 11.815], [6.897, 4.543, 2.482], [2.744, 6.455, 1.013], [8.761, 7.083, 10.281], [5.868, 7.352, 1.535], [6.008, 7.775, 10.535], [8.552, 1.76, 8.377], [9.033, 7.069, 3.257], [6.847, 0.922, 6.009], [5.553, 1.018, 8.786], [11.395, 2.257, 1.311], [3.573, 7.386, 3.787]], "Bi": [[2.201, 8.759, 6.615], [11.5, 8.281, 10.884], [1.45, 1.607, 6.771], [8.267, 4.693, 5.627], [6.027, 9.795, 8.096], [2.267, 10.929, 3.996], [6.747, 2.103, 0.003], [0.958, 4.3, 3.688], [2.86, 2.782, 0.698], [0.523, 11.268, 0.57], [2.847, 7.529, 9.826], [11.019, 11.177, 8.368], [2.818, 11.349, 8.93], [11.417, 5.61, 8.45], [10.169, 10.602, 4.359], [10.403, 2.13, 5.113], [0.506, 8.303, 2.438], [6.207, 9.536, 4.102], [11.01, 2.669, 10.205], [8.409, 9.288, 1.173], [4.676, 10.852, 11.777], [10.014, 5.171, 1.062], [6.028, 0.592, 3.111], [3.503, 3.911, 8.64], [5.099, 6.696, 6.844], [4.524, 3.719, 4.907], [9.005, 7.917, 6.859], [7.274, 4.507, 9.251]], "O": [[6.527, 8.378, 0.191], [0.852, 2.463, 0.205], [4.397, 8.895, 6.858], [9.918, 9.793, 6.254], [5.502, 6.094, 10.313], [0.611, 2.522, 4.797], [6.059, 5.552, 1.324], [10.072, 2.682, 0.189], [10.145, 7.213, 9.2], [5.02, 7.979, 2.978], [8.348, 5.452, 10.753], [5.452, 11.64, 9.979], [2.079, 9.315, 8.858], [7.579, 7.662, 2.337], [4.007, 1.835, 8.603], [5.139, 0.859, 0.722], [2.101, 10.812, 6.375], [3.881, 6.384, 5.191], [11.485, 4.718, 10.327], [9.506, 7.691, 11.765], [11.316, 3.704, 2.363], [4.623, 11.014, 3.822], [5.448, 3.597, 11.317], [8.544, 5.202, 2.675], [9.425, 8.931, 3.333], [2.749, 11.343, 11.074], [1.32, 7.336, 0.523], [7.455, 7.992, 9.539], [11.3, 9.481, 1.026], [11.443, 0.658, 1.992], [7.274, 11.713, 4.731], [0.962, 0.475, 8.76], [3.418, 6.473, 8.08], [2.583, 6.397, 2.748], [6.126, 4.719, 4.066], [7.1, 8.661, 6.557], [11.267, 1.368, 6.862], [8.286, 1.768, 6.622], [6.947, 2.89, 1.944], [9.229, 3.281, 9.009], [0.211, 9.954, 4.203], [10.622, 6.701, 2.474], [0.898, 6.971, 9.004], [6.838, 10.531, 2.288], [4.796, 8.833, 9.813], [8.105, 5.631, 7.516], [4.84, 4.273, 6.963], [5.984, 0.121, 7.316], [2.473, 3.235, 2.7], [11.148, 10.318, 10.316], [1.863, 10.22, 1.919], [2.74, 8.856, 4.348], [1.662, 3.528, 7.688], [4.315, 7.072, 0.507], [6.957, 1.975, 9.129], [3.173, 4.876, 0.211], [5.737, 1.978, 5.097], [10.32, 4.126, 5.665], [9.526, 0.504, 9.075], [8.793, 6.696, 4.981]]}}, "structure_relaxed_by_dft": {"cubic_cell_side_angstrom": 11.796, "positions_angstrom": {"Al": [[4.95, 5.201, 11.644], [6.836, 4.492, 2.446], [2.736, 6.358, 0.975], [8.608, 6.988, 10.174], [5.826, 7.295, 1.496], [5.867, 7.709, 10.424], [8.507, 1.766, 8.257], [8.948, 7.002, 3.198], [6.764, 0.948, 5.958], [5.491, 1.049, 8.765], [11.213, 2.185, 1.34], [3.561, 7.299, 3.757]], "Bi": [[2.114, 8.642, 6.57], [11.363, 8.164, 10.728], [1.523, 1.599, 6.732], [8.228, 4.604, 5.514], [5.988, 9.736, 8.047], [2.236, 10.83, 3.958], [6.685, 1.971, 11.787], [1.048, 4.243, 3.595], [2.86, 2.65, 0.543], [0.49, 11.153, 0.543], [2.742, 7.438, 9.744], [10.968, 11.039, 8.206], [2.826, 11.195, 8.863], [11.274, 5.406, 8.339], [10.048, 10.567, 4.321], [10.372, 2.124, 4.987], [0.488, 8.178, 2.431], [6.226, 9.465, 4.022], [10.931, 2.538, 10.131], [8.376, 9.248, 1.132], [4.585, 10.686, 11.759], [9.913, 5.112, 0.959], [5.911, 0.662, 3.092], [3.427, 3.958, 8.619], [5.108, 6.658, 6.829], [4.434, 3.772, 4.894], [8.896, 7.819, 6.809], [7.172, 4.42, 9.133]], "O": [[6.461, 8.345, 0.158], [0.776, 2.264, 0.183], [4.322, 8.813, 6.846], [9.787, 9.769, 6.252], [5.408, 6.022, 10.129], [0.708, 2.441, 4.697], [5.997, 5.489, 1.283], [9.886, 2.622, 0.222], [9.991, 7.068, 9.093], [4.971, 7.905, 2.926], [8.215, 5.366, 10.709], [5.469, 11.595, 10.021], [1.913, 9.229, 8.827], [7.507, 7.602, 2.28], [3.93, 1.834, 8.593], [4.941, 0.899, 0.795], [2.03, 10.731, 6.384], [3.886, 6.277, 5.15], [11.437, 4.6, 10.272], [9.375, 7.604, 11.636], [11.232, 3.675, 2.313], [4.559, 10.884, 3.802], [5.448, 3.529, 11.123], [8.478, 5.147, 2.628], [9.299, 8.882, 3.304], [2.673, 11.251, 11.012], [1.291, 7.209, 0.503], [7.312, 7.894, 9.395], [11.152, 9.349, 1.018], [11.243, 0.608, 2.068], [7.21, 11.599, 4.697], [1.024, 0.538, 8.709], [3.349, 6.396, 7.977], [2.597, 6.276, 2.712], [6.094, 4.7, 4.039], [6.972, 8.582, 6.455], [11.202, 1.294, 6.746], [8.203, 1.821, 6.519], [6.867, 2.834, 1.925], [9.199, 3.283, 8.874], [0.205, 9.831, 4.197], [10.535, 6.66, 2.414], [0.851, 6.864, 8.816], [6.759, 10.513, 2.172], [4.665, 8.815, 9.759], [8.004, 5.589, 7.389], [4.832, 4.232, 6.967], [5.922, 0.156, 7.291], [2.543, 3.116, 2.57], [10.998, 10.215, 10.207], [1.895, 10.145, 1.868], [2.699, 8.738, 4.337], [1.57, 3.563, 7.656], [4.283, 7.026, 0.444], [6.926, 1.99, 9.065], [3.161, 4.805, 0.14], [5.636, 1.995, 5.074], [10.332, 4.126, 5.587], [9.43, 0.467, 8.932], [8.712, 6.639, 4.918]]}}, "run_times": ["melt and quench on the learned potential PET-MAD-S 1.6 (with VASP's single points, to correct its pressure), 6 runs (100 atoms): 8,873 to 10,159 s each on 4 vCPUs (AMD EPYC).", "r²SCAN+rVV10 relaxation in VASP, 6 runs (100 atoms): 693 to 2,883 s each on 16 vCPUs (AMD EPYC).", "r²SCAN response to a field in VASP, 3 runs (100 atoms): 1,567 to 6,655 s each on 16 vCPUs (AMD EPYC, Intel Xeon).", "a step, with no result, 3 runs: 2,841 to 4,967 s each on 16 vCPUs (AMD EPYC).", "r²SCAN+rVV10 elastic constants in VASP, 6 runs (100 atoms): 782 to 1,727 s each on 16 vCPUs (AMD EPYC, Intel Xeon).", "HSE06 levels in VASP, 4 runs (100 atoms): 198 to 328 s each on 16 vCPUs (AMD EPYC).", "r²SCAN optical spectrum in VASP, 4 runs (100 atoms): 393 to 1,004 s each on 16 vCPUs (AMD EPYC, Intel Xeon).", "r²SCAN response to a field in VASP, with no result: 9,756 s on 16 vCPUs (AMD EPYC)."]}